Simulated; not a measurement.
{"formula": "Tb2Hf2O5S2", "space_group": "I4/mmm", "property": "relaxed structure and formation energy", "method": {"name": "r²SCAN", "program": "our DFT code", "known_error": "On compounds of trivalent lanthanides with 4f in the core in our tests, it missed measured volumes by 1.5% and five formation enthalpies by 0.1 eV per atom on average. Its competing phases and elements may have used any of our builds. Put on one zero, their energies agreed within 0.13 meV per atom in nine of ten, but about one magnetic run in fifty ended in another state."}, "notes": ["A learned potential took the relaxation's first steps, and DFT finished it. No distortion of lower symmetry was looked for, except any that an order of spins or orbitals brings, so the crystal may be unstable against one.", "The values with spin–orbit coupling rest on a further run, with no atom moved. All the others leave it out. In our tests on six compounds, our DFT code and VASP differed by 0.01 eV per atom on average in the coupling's effect on the formation energy.", "The hull is built from a list of measured and predicted phases of these elements, in the same method. Most of those were relaxed by a learned potential and then loosely by DFT, which in a few left the potential's cell as it was.", "A label such as O1 counts that element's sites, in the structure's order.", "Our list of phases has no other structure of this formula, so none was compared.", "Tb is calculated as trivalent, with its 4f electrons held in the core, so their moment and levels are left out. Its PAW file is pslibrary's, regenerated with an added f projector that was set by agreement with VASP.", "Holding 4f in the core leaves false steps in formation energy from one lanthanide to the next. In our tests against measurement, and relative to La₂O₃, the sesquioxides in plain r²SCAN are bound too weakly by 0.4 eV for each Pr, 0.25 for Nd and 0.1 for Sm, and too strongly by up to 0.1 for Tb to Er and 0.2 for Tm. Gd's and Lu's, with 4f in the valence, are 0.15 and 0.2 too weak on that scale. The steps are smaller in alloys. The energy above the hull mostly cancels these steps. A frozen 4f shell overstates the lanthanides' contraction. In our r²SCAN tests against measured cells, insulators' volumes were typically 2% too large with Pr or Nd and 1 to 2% too small with Dy to Tm, against 0.5% too large with Y, La or Lu. Tb's filled 4f level can really lie above the anions' bands, and narrow the gap greatly. Tb₂O₃'s measured optical gap is 3.8 eV (quoted by Gillen et al., arXiv:1208.0503), while in our test HSE06 gave 5.1 with Tb's 4f shell frozen.", "The gap in r²SCAN is usually too narrow, unless a real 4f level lies inside it.", "Its values with spin–orbit coupling are our DFT code's without it, plus the changes that VASP finds in r²SCAN, since our DFT code can't add it with our PAW files that hold 4f electrons in the core."], "values": {"formation_energy_eV_per_atom": -3.415, "energy_above_hull_meV_per_atom": 11, "band_gap_eV": 2.96, "gap_is_direct": true, "least_direct_gap_eV": 2.96, "density_g_per_cm3": 7.49, "volume_Å3_per_atom": 16.5, "magnetic_order_without_4f_moments": "none", "formation_energy_with_spin_orbit_eV_per_atom": -3.401, "band_gap_with_spin_orbit_eV": 2.88, "least_direct_gap_with_spin_orbit_eV": 2.88, "dimensions_of_bonding": 3, "is_polar": false, "nearest_neighbours_Å": {"Hf–O": 1.94, "Tb–O": 2.49, "Tb–S": 2.86}, "neighbours": {"Tb": "4 O at 2.49 Å and 5 S (1 at 2.86 and 4 at 2.89 Å)", "Hf": "5 O (1 at 1.94 and 4 at 2.04 Å) and 1 S at 2.96 Å [HfO₅S octahedron, uneven bonds, angles 73 to 107°]", "O1": "2 Hf at 1.94 Å (180° apart)", "O2": "2 Hf at 2.04 Å (147° apart) and 2 Tb at 2.49 Å", "S": "5 Tb (1 at 2.86 and 4 at 2.89 Å) and 1 Hf at 2.96 Å"}, "shortest_distances_of_other_pairs_Å": {"Tb–Hf": 3.49, "Hf–Hf": 3.88, "Tb–Tb": 3.92}, "lowest_mixture_of_other_formulas": [{"formula": "HfO2", "space_group": "P2_1/c", "share_of_atoms": 0.545, "formation_energy_eV_per_atom": -3.802, "structure_is_from": "the Materials Project"}, {"formula": "Tb2S3", "space_group": "Pnma", "share_of_atoms": 0.227, "formation_energy_eV_per_atom": -2.41, "structure_is_from": "the Materials Project"}, {"formula": "Tb2O2S", "space_group": "P-3m1", "share_of_atoms": 0.227, "formation_energy_eV_per_atom": -3.537, "structure_is_from": "the Materials Project"}], "energy_above_that_mixture_meV_per_atom": 11}, "structure": {"cell": {"a": 3.916, "c": 23.662}, "sites": [["Tb", "4e", 0, 0, 0.3281], ["Hf", "4e", 0, 0, 0.0821], ["O", "2a", 0, 0, 0], ["O", "8g", 0, 0.5, 0.1069], ["S", "4e", 0, 0, 0.2072]], "relaxed_in": "r²SCAN", "before_relaxation": {"source": "a calculated one from the Alexandria database", "space_group": "I4/mmm", "cell": {"a": 3.936, "c": 23.712}, "sites": [["Tb", "4e", 0, 0, 0.3279], ["Hf", "4e", 0, 0, 0.0823], ["O", "2a", 0, 0, 0], ["O", "8g", 0, 0.5, 0.1068], ["S", "4e", 0, 0, 0.2073]]}}, "notes_on_the_results": {"notes": ["Through its 4 O and 5 S, Tb shares faces with 4 Tb and 4 Hf, edges with 4 Tb, and corners with 4 Tb and 1 Hf. Through its 5 O and 1 S, Hf shares faces with 4 Tb, and corners with 1 Tb and 5 Hf (Hf–O–Hf 147 to 180°).", "The formation energy is relative to hcp Tb (taken without spin, though weak 5d moments would lower that metal by about 20 meV per atom in r²SCAN with 4f frozen), hcp Hf, O₂ molecules and orthorhombic S₈.", "No moments survive from a start with parallel spins.", "The band gap is direct, at the zone-boundary point k = (0, 0, 1). The valence bands are as high at Γ, to within 0.01 eV. Here k is in the reciprocal axes of the conventional cell.", "In VASP's r²SCAN, the gap with spin–orbit coupling is 2.91 eV, against 2.99 eV without it."]}, "run_times": {"relaxation_and_ground_state": ["The learned potential PET-OMat, first guess at the structure, which DFT may not use (11 atoms): 9 s on 4 vCPUs (AMD EPYC).", "Our DFT code, r²SCAN single point, 2 runs (11 atoms): 11 s (49 k-points, spin-polarised) and 15 s (200 k-points) on 4 vCPUs (Intel Xeon).", "Our DFT code, r²SCAN relaxation (11 atoms, 49 k-points, 5 steps): 14 s on 4 vCPUs (Intel Xeon).", "Our DFT code, r²SCAN single point with band energies, 2 runs (11 atoms, 49 k-points): 10 s (bands at 6 k-points) and 20 s (bands at 48 k-points) on 4 vCPUs (Intel Xeon)."]}}